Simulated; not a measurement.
{"formula": "BaLa2Mn2O7", "space_group": "I4/mmm", "property": "relaxed structure and formation energy", "method": {"name": "r²SCAN+U (U = 1.7 eV on Mn)", "program": "dft", "known_error": "On oxides and halides with a U in our tests, it missed measured formation enthalpies by 0.03 eV per atom and volumes by 1% on average. Its competing phases and elements may have used any of our builds. Put on one zero, their energies agreed within 0.13 meV per atom in nine of ten, but about one magnetic run in fifty ended in another state."}, "notes": ["A learned potential took the relaxation's first steps, and DFT finished it. No distortion of lower symmetry was looked for, except any that an order of spins or orbitals brings, so the crystal may be unstable against one.", "The hull is built from a list of measured and predicted phases of these elements, in the same method. Most of those were relaxed by a learned potential and then loosely by DFT, which in a few left the potential's cell as it was.", "The energies of the metals with a U, and of O₂, F₂ and Cl₂, each have a shift that is fitted to measured formation enthalpies.", "The states at the Fermi level are averaged over about 0.1 eV.", "A label such as O1 counts that element's sites, in the structure's order.", "The formation energy is relative to bcc Ba, double hcp La, Mn's fitted energy and O₂'s fitted energy.", "Our list of phases has no other structure of this formula, so none was compared.", "r²SCAN+U can choose the wrong magnetic order, or give one to a crystal that really has none."], "caution": "Some of these results are doubtful; see the notes after them.", "values": {"formation_energy_eV_per_atom": -3.018, "energy_above_hull_meV_per_atom": 2, "band_gap_eV": 0.0, "states_at_fermi_level_per_eV_per_atom": 0.08, "unenhanced_sommerfeld_coefficient_mJ_per_K2_per_mol_of_atoms": 0.19, "density_g_per_cm3": 6.57, "volume_Å3_per_atom": 13.41, "magnetic_order": "ferromagnetic", "kind_of_order_is_decided_in_this_method": false, "net_moment_μB_per_formula_unit": 8.0, "dimensions_of_bonding": 3, "is_polar": false, "nearest_neighbours_Å": {"Mn–O": 1.98, "La–O": 2.35, "Ba–O": 2.79}, "neighbours": {"Ba": "12 O (4 at 2.79 and 8 at 2.94 Å) [BaO₁₂ cuboctahedron]", "La": "9 O (1 at 2.35, 4 at 2.53 and 4 at 2.83 Å)", "Mn": "6 O (4 at 1.98, 1 at 2.03 and 1 at 2.22 Å) [MnO₆ octahedron, uneven bonds, angles 85 to 95°]", "O1": "2 Mn at 2.03 Å (180° apart) and 4 Ba at 2.79 Å", "O2": "1 Mn at 2.22 Å and 5 La (1 at 2.35 and 4 at 2.83 Å)", "O3": "2 Mn at 1.98 Å (171° apart), 2 La at 2.53 Å and 2 Ba at 2.94 Å"}, "shortest_distances_of_other_pairs_Å": {"La–Mn": 3.29, "Ba–Mn": 3.45, "Ba–La": 3.77, "Ba–Ba": 3.94, "La–La": 3.94, "Mn–Mn": 3.94}, "lowest_mixture_of_other_formulas": [{"formula": "Ba2La2Mn4O11", "space_group": "Cmmm", "share_of_atoms": 0.792, "formation_energy_eV_per_atom": -2.822, "structure_is_from": "the Materials Project"}, {"formula": "La2O3", "space_group": "P-3m1", "share_of_atoms": 0.208, "formation_energy_eV_per_atom": -3.771, "structure_is_from": "the Materials Project"}], "energy_above_that_mixture_meV_per_atom": 2}, "structure": {"cell": {"a": 3.94, "c": 20.73}, "sites": [["Ba", "2a", 0, 0, 0], ["La", "4e", 0, 0, 0.1818], ["Mn", "4e", 0, 0, 0.4022], ["O", "2b", 0, 0, 0.5], ["O", "4e", 0, 0, 0.295], ["O", "8g", 0, 0.5, 0.1055]], "relaxed_in": "r²SCAN+U (U = 1.7 eV on Mn)", "before_relaxation": {"source": "a guess, made by putting other elements into another crystal's structure, and relaxing or resizing it with learned potentials", "space_group": "I4/mmm", "cell": {"a": 3.936, "c": 20.517}, "sites": [["Ba", "2a", 0, 0, 0], ["La", "4e", 0, 0, 0.1815], ["Mn", "4e", 0, 0, 0.4025], ["O", "2b", 0, 0, 0.5], ["O", "4e", 0, 0, 0.2956], ["O", "8g", 0, 0.5, 0.1048]]}}, "notes_on_the_results": {"notes": ["Through its 12 O, Ba shares faces with 4 Ba, 2 La and 8 Mn, and corners with 4 Ba and 8 La. Through its 9 O, La shares faces with 1 Ba, 4 La and 4 Mn, edges with 4 La, and corners with 4 Ba, 4 La and 1 Mn. Through its 6 O, Mn shares faces with 4 Ba and 4 La, and corners with 1 La and 5 Mn (Mn–O–Mn 171 to 180°).", "The relaxed crystal is itself among the listed phases, one built by analogy with a form of BaNd₂Mn₂O₇.", "The magnetic order is undecided, since the lowest states are too close to rank with confidence.", "The Mn ions lie on a symmetry axis and, by a rough count from the net moment, may have their d level partly filled, and no run started from a Jahn–Teller distortion that alternates from ion to ion. So r²SCAN+U could have missed a gap that needs such a distortion, or an order of the orbitals or charges.", "Occupations of the d shells' natural orbitals, out of 1 for each spin, with U = 1.7 eV on Mn: Mn, majority 1.00, 0.99 × 2, 0.83, 0.70 and minority 0.19, 0.16, 0.08, 0.07 × 2.", "The electrons with a U may settle in several states, and this is the lowest that a search found in this cell.", "The crystal comes out as a metal with its U, which suits insulators: a U favours moments, and an order of charges or orbitals that would open a gap can be missed."]}, "run_times": {"relaxation_and_ground_state": ["The learned potential PET-OMat, first guess at the structure, which DFT may not use (12 atoms): 12 s on 4 vCPUs (AMD EPYC).", "r²SCAN+U single point, 7 runs (12 atoms, spin-polarised): from 7 s (49 k-points, light settings) to 22 s (243 k-points, light settings) on 4 vCPUs (AMD EPYC), summing to 91 s.", "r²SCAN+U single point, 12 runs (spin-polarised): from 10 s (24 atoms, 100 k-points, light settings) to 78 s (48 atoms, 144 k-points, light settings) on 16 vCPUs (AMD EPYC), summing to 3.9 min.", "r²SCAN+U search for the lowest filling of the orbitals, 2 runs (12 atoms, 25 k-points, spin-polarised, light settings): 7 to 19 s each on 4 vCPUs (AMD EPYC).", "r²SCAN+U relaxation, 4 runs (spin-polarised): from 17 s (12 atoms, 256 k-points, 6 steps) to 49 s (24 atoms, 392 k-points, 6 steps) on 16 vCPUs (AMD EPYC), summing to 2.0 min.", "r²SCAN+U single point with band energies, 2 runs (12 atoms, 784 k-points, spin-polarised): 12 s (bands at 7 k-points) and 22 s (bands at 157 k-points) on 16 vCPUs (AMD EPYC).", "Together these used 1.9 vCPU-hours."]}}